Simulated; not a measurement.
{"formula": "Tl2MnF5·H2O", "space_group": "Cmcm", "property": "electric field gradients and quadrupole couplings", "method": {"name": "r²SCAN+U+rVV10 (U = 1.7 eV on Mn)", "program": "dft", "known_error": "In our tests on 74 crystals, none a known magnet or with a U, 83 quadrupole couplings lay typically 10% from the measured ones, but small ones can be far off, and in four salts with nearly degenerate d orbitals Fe's Mössbauer splittings were mostly 1.6 to 3 times too large."}, "notes": ["The gradients are for atoms at rest. Vzz is the tensor's principal value of largest size. A coupling is the size of eQVzz/h, for the isotope's tabulated quadrupole moment Q (Stone, IAEA, INDC(NDS)-0833, 2021). A site's number counts its element's sites in the structure's order.", "Spin–orbit coupling is left out, which can move the gradients at and beside Tl. In our tests it moved some heavy elements' by next to nothing, and Bi's in Bi₂Se₃ by over half.", "We haven't compared a gradient at Tl with measurement, so the known error doesn't cover it.", "The gradients are those of the magnetic state, whose order, uneven filling of the orbitals or slight distortion can give a site a gradient or an asymmetry that the structure's symmetry forbids. Where it makes a site's atoms differ, the largest is given. An NQR line leaves out the hyperfine field of that order, which would split it.", "Our tests had no ²H. Where water or a CH₃, NH₃ or NH₄ group turns, a measured coupling is an average, and can be far smaller.", "The remaining notes are on the crystal's structure and ground state.", "In our tests on five chlorides and bromides, the gap in r²SCAN with a U was up to 1.5 eV too narrow. We have tested no fluoride, whose gap may be several eV too narrow.", "r²SCAN+U+rVV10 can choose the wrong magnetic order, or give one to a crystal that really has none."], "caution": "Some of these results are doubtful; see the notes after them.", "values": {"sites": {"Tl": {"Vzz_1e21_V_per_m2": -2.78, "asymmetry": 0.49}, "Mn": {"Vzz_1e21_V_per_m2": -6.53, "asymmetry": 0.13, "Vzz_axis": "along c", "isotope": "55Mn", "quadrupole_coupling_size_MHz": 52.1, "highest_NQR_line_MHz": 15.6}, "O": {"Vzz_1e21_V_per_m2": -12.4, "asymmetry": 0.91, "isotope": "17O", "quadrupole_coupling_size_MHz": 7.67, "highest_NQR_line_MHz": 2.06}, "H": {"Vzz_1e21_V_per_m2": 3.5, "asymmetry": 0.11, "isotope": "2H", "quadrupole_coupling_size_MHz": 0.242, "highest_NQR_line_MHz": 0.188}, "F1": {"Vzz_1e21_V_per_m2": 6.72, "asymmetry": 0.0}, "F2": {"Vzz_1e21_V_per_m2": 8.98, "asymmetry": 0.21}, "F3": {"Vzz_1e21_V_per_m2": 8.66, "asymmetry": 0.29}}}, "structure": {"cell": {"a": 9.336, "b": 7.719, "c": 8.394}, "sites": [["Tl", "8g", 0.2112, 0.293, 0.25], ["Mn", "4a", 0, 0, 0], ["O", "4c", 0, 0.5426, 0.25], ["H", "8f", 0, 0.3816, 0.6565], ["F", "4c", 0, -0.0048, 0.25], ["F", "8e", 0.1988, 0, 0], ["F", "8f", 0, 0.243, 0.005]], "relaxed_in": "r²SCAN+U+rVV10 (U = 1.7 eV on Mn)", "starting_structure": "a calculated one from the Materials Project"}, "ground_state": {"method": "r²SCAN+U+rVV10", "program": "dft", "energy_above_hull_meV_per_atom": 0, "magnetic_order": "antiferromagnetic"}, "notes_on_the_results": {"notes": ["Among the atoms of Mn, Vzz lies along 2 different directions.", "By Löwdin's projections, Mn's d orbitals hold 4.88 electrons, and dxy + dx²−y² − (dxz + dyz)/2 − dz² is −0.53, with z along the axis of Vzz. These counts move charge from anions to cations, so they compare only between sites with like neighbours, and to about 0.03 electron. A positive imbalance makes Vzz more positive, but uneven p orbitals, which aren't counted, often outweigh it.", "Where the asymmetry is near 1, Vzz's sign and axis say little.", "The remaining notes are on the crystal's structure and ground state.", "The electrons with a U may settle in several states, and this is the lowest that a search found in this cell."]}, "run_times": {"this_property": ["r²SCAN+U+rVV10 single point with electric field gradients (22 atoms, 128 k-points, spin-polarised): 43 s on 16 vCPUs (AMD EPYC).", "r²SCAN+U+rVV10 single point (22 atoms, 128 k-points, spin-polarised): 36 s on 16 vCPUs (AMD EPYC).", "Together these used 21 vCPU-minutes."]}}